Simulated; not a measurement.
{"formula": "V4W5Mo", "space_group": "P4/mmm", "property": "orbital make-up of the electronic states", "method": {"name": "r²SCAN, with Löwdin's projections of the states", "program": "our DFT code", "known_error": "In our tests on 61 crystals, our DFT code and VASP agreed within 0.05 eV on a centre and 1 point on a share nine times in ten, but another choice of orbitals often changes a share by 10 to 60% of itself, and typically moves a centre by 0.1 eV, or by 0.3 for an early metal's d and 0.7 for a metal's p."}, "notes": ["Our DFT code projects the states on free atoms' orbitals, made orthogonal by Löwdin's method, and our own script averages over energy, so counts and shares are approximate.", "A shell's centre is the mean energy of the middle 80% of its filled states, over all its element's atoms, and its marks are the means around their 10% and 90% points. Its count includes its share of the bonds, so a formally empty shell has one too.", "Energies are from the Fermi level, and states are counted down to −17 eV. A shell may have gaps between its marks, so its centre is a mean and needn't be a level. Weight in a distant band can pull a mark far out, and the centre too.", "Densities of states are of both spins, and are converged to about 5%, except beside narrow peaks and in dips. Those at the Fermi level are averaged over about 0.1 eV, so beside a steep edge they take in its tail.", "The rest of the states lies in shells that aren't named, such as most elements' outer s, or in no orbital, as between the atoms. Most metals' empty p shells aren't projected on, so their neighbours' counts and shares take in part of that weight.", "These states are calculated without spin–orbit coupling, which would split W 5d."], "structure": {"cell": {"a": 3.089, "c": 15.398}, "sites": [["V", "2g", 0, 0, 0.099], ["V", "2g", 0, 0, 0.297], ["W", "1c", 0.5, 0.5, 0], ["W", "2h", 0.5, 0.5, 0.1983], ["W", "2h", 0.5, 0.5, 0.3966], ["Mo", "1b", 0, 0, 0.5]], "relaxed_in": "r²SCAN", "starting_structure": "a calculated one from the Alexandria database"}, "values": {"filled_shells": {"V 3d": {"electrons_per_atom": 3.9, "centre_eV": -1.65, "lower_mark_eV": -3.8, "upper_mark_eV": -0.4}, "W 5d": {"electrons_per_atom": 5.0, "centre_eV": -2.32, "lower_mark_eV": -4.3, "upper_mark_eV": -0.6}, "Mo 4d": {"electrons_per_atom": 5.3, "centre_eV": -2.81, "lower_mark_eV": -4.9, "upper_mark_eV": -0.9}}, "states_at_the_fermi_level_per_eV_per_atom": 0.59, "mean_states_per_eV_per_atom_in_ranges_from_the_fermi_level": {"−1.5 to 0 eV": 1.28, "−0.3 to 0 eV": 0.81, "0 to 0.3 eV": 0.48, "0 to 1.5 eV": 0.51}, "shares_at_the_fermi_level_percent": {"V 3d": 42, "W 5d": 35, "Mo 4d": 5, "the rest": 19}, "states_at_the_fermi_level_per_eV_per_atom_of_its_element": {"V 3d": 0.61, "W 5d": 0.41, "Mo 4d": 0.27}}, "ground_state": {"method": "r²SCAN", "program": "our DFT code", "energy_above_hull_meV_per_atom": 19, "magnetic_order": "none"}, "notes_on_the_results": {"notes": ["Within 1.5 eV of the Fermi level the density of states, per eV and atom and averaged over about 0.1 eV, is highest (1.55) at −0.95 eV. It stays above half of that from −2.78 to −0.12 eV, which reaches beyond those 1.5 eV. Within 1.5 eV of the Fermi level it is lowest (0.37) at +0.50 eV."]}, "run_times": {"this_property": ["Our DFT code, r²SCAN single point with density of states (10 atoms, 432 k-points, 2,205-point k-mesh for the density of states): 19 s on 16 vCPUs (AMD EPYC)."]}}